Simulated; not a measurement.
{"formula": "Al2SiO5", "space_group": "P-1", "property": "point defect", "of": {"defect": "Ce on Al's site", "site": ["Al", "2i", 0.4504, 0.7028, 0.6988]}, "method": {"name": "r²SCAN supercell at one k-point, searched from several starting structures in PBEsol, corrected for its size, and set against HSE06's band edges", "program": "VASP 6.6.1, with our DFT code for the band edges and the permittivity, and pydefect 0.10.1 for the correction", "known_error": "Levels of a 4f shell weren't checked against measurement, but in r²SCAN Eu's lay 1.1 and 2.9 eV nearer the valence band, in two crystals, than an empirical model of spectra puts them; formation energies were 0.5 eV off for Schottky and Frenkel pairs, nearly all in halides, and a like calculation of neutral oxygen vacancies was 0.8 eV off."}, "notes": ["Only the nearest neighbours are listed, so longer bonds may be left out. An element's sites are numbered in the order in which the structure lists them.", "The remaining notes are on the crystal's structure and ground state.", "The gap in r²SCAN is typically 20 to 30% too narrow, by our tests."], "caution": "Some of these results are doubtful; see the notes after them.", "structure": {"cell": {"a": 5.572, "b": 7.126, "c": 7.851, "alpha": 74, "beta": 89.98, "gamma": 78.88}, "sites": [["Al", "2i", 0.042, 0.3246, 0.296], ["Al", "2i", 0.1405, 0.9004, 0.3864], ["Al", "2i", 0.3357, 0.1115, 0.083], ["Al", "2i", 0.4504, 0.7028, 0.6988], ["Si", "2i", 0.2065, 0.7037, 0.065], ["Si", "2i", 0.3106, 0.2912, 0.6684], ["O", "2i", 0.0344, 0.2911, 0.0533], ["O", "2i", 0.0711, 0.2823, 0.5547], ["O", "2i", 0.1392, 0.8785, 0.6307], ["O", "2i", 0.1669, 0.8914, 0.1524], ["O", "2i", 0.2558, 0.4983, 0.2309], ["O", "2i", 0.2555, 0.501, 0.7249], ["O", "2i", 0.3192, 0.1223, 0.3151], ["O", "2i", 0.3711, 0.1094, 0.8532], ["O", "2i", 0.4352, 0.7167, 0.9354], ["O", "2i", 0.4549, 0.7249, 0.4546]], "relaxed_in": "r²SCAN", "starting_structure": "a measured one from the Crystallography Open Database"}, "values": {"stable_charges": null, "transition_levels": null, "formation_energy_with_fermi_level_at_valence_band_top_eV": null, "formation_energy_with_fermi_level_in_mid_gap_eV": null}, "ground_state": {"method": "r²SCAN", "program": "our DFT code", "energy_above_hull_meV_per_atom": 0, "magnetic_order": "none"}, "notes_on_the_results": {"notes": ["Charges from +1 to −3 were calculated, in a supercell of 96 atoms whose images lie 9.6 Å apart. There, at one mean-value k-point, away from Γ, VASP relaxed 122 defect structures with PBEsol, and then, with r²SCAN, the best at each charge that the defect held. A relaxation stops, often at its first step in the second functional, once it is predicted to gain under 4 meV more in the first or 8 meV in the second, and that gain is counted. One that runs out of steps may have up to 50 meV left. The size correction (after Kumagai and Oba) uses a static permittivity of 7.7 to 8.3 by axis. Each of three sites of Al had its own search through the charges. The numbers here are for the site Al4, on which the defect costs least in r²SCAN, to within 0.05 eV, at a charge of 0. Of the four sites that Al has, only three were calculated.", "The band edges are HSE06's, by our DFT code, 7.7 eV apart. Aligned by the mean electrostatic potential, HSE06's valence-band top lies 0.93 eV below r²SCAN's, and its conduction-band bottom 0.14 eV above r²SCAN's, whose gap is 6.63 eV with the supercell's settings. Unless it is said below, a deep level stays put while those edges move, so its depth changes by that edge's shift.", "The defect's levels aren't settled, since at a charge of −3 a run didn't finish or didn't settle.", "The study goes on without counting those runs of the defect, so none of the numbers below is settled. As the Fermi level rises through the gap, the defect's charge goes from +1 to 0, then −2. (+1/0) lies 3.90 eV above the valence-band top and 3.80 eV below the conduction-band bottom. (0/−2) lies 6.73 eV above the valence-band top and 0.97 eV below the conduction-band bottom. It takes more than one electron at once (negative U), and there the charge −1 lies 0.34 eV higher. A missing state could only deepen the donor level.", "At a charge of +1, it has 6 O at 2.16 to 2.19 Å, where Al had 6 O at 1.88 to 1.94 Å. At a charge of 0, with one unpaired electron and 96% of the atoms' spin on one Ce, it has 6 O at 2.23 to 2.28 Å, where Al had 6 O at 1.88 to 1.94 Å. At a charge of −2, with one unpaired electron and 96% of the atoms' spin on one Ce, it has 6 O at 2.20 to 2.31 Å, where Al had 6 O at 1.88 to 1.94 Å.", "Formation energy, not settled: 4.21 eV with the Fermi level in mid-gap (0.37 eV at the valence-band top and 2.33 eV at the conduction-band bottom), under the conditions of growth that favour the defect most, with chemical potentials, counted from the elements at 0 K, of −5.86 eV for Ce and −4.30 eV for Al, in equilibrium with solid Al₂O₃ from the Materials Project and solid Ce₂Si₂O₇.", "At a charge of 0 the defect can capture a hole from the valence-band top, which frees 3.90 eV. Its luminescence isn't settled, since its levels aren't, so these numbers are only for information. The atoms then move, by 2.1 amu^½ Å in mass-weighted distance, and give 1.04 eV to phonons, so the emission peaks at 2.86 eV. Of that relaxation, 0.43 eV is the correction for the cell's size, mostly for the ions' polarisation beyond it. The motion and its forces are only those within the cell. By the forces that set off that motion, the phonons' mean energy is 90 meV, and so the Huang–Rhys factor is 12. That makes the band 0.72 eV wide at half its height in the cold, and 0.74 eV at 300 K. The two states' parabolas cross 2.0 eV up, which is the classical barrier to capture without light. Any error in HSE06's gap passes into these energies.", "At a charge of −3 at least one starting structure didn't settle, or rearranged the whole cell, and is left out. Where Ce has a partly filled d or f shell, its levels are less sure, since r²SCAN misplaces such a shell. Spin–orbit coupling is left out, though it is strong in the f shell of Ce.", "The levels on the other sites are only for information, and are from r²SCAN's energies, counted from HSE06's valence-band top. On Al1 it costs 0.03 eV less in mid-gap, and has (+1/0) at 3.99 eV; (0/−1) at 7.17 eV; (−1/−2) at 7.49 eV. On Al3 it costs 0.37 eV more in mid-gap, and has (+1/0) at 4.05 eV; (0/−1) at 7.16 eV; (−1/−2) at 7.37 eV."]}, "run_times": {"this_property": ["Our DFT code, r²SCAN single point (32 atoms, 36 k-points): 6 s on 16 vCPUs (AMD EPYC).", "Our DFT code, HSE06 single point with band energies (32 atoms, 24 k-points, bands at 5 k-points): 2.2 min on 16 vCPUs (AMD EPYC).", "Our DFT code, r²SCAN single point with band energies (32 atoms, 72 k-points, bands at 4 k-points): 13 s on 16 vCPUs (AMD EPYC).", "Our DFT code, r²SCAN DFPT Γ-point phonons, permittivity and Born charges with their ground state (32 atoms, 36 k-points, further k-points of its own for the field's response): 88 s on 16 vCPUs (AMD EPYC).", "pydefect, finite-size charge corrections, 129 runs: 2 to 4 s each on 4 vCPUs, summing to 5.3 min.", "Its runs, timed or not, include those on the perfect crystal, and any on an element, but not those behind its hull of competing phases."]}}